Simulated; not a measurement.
{"step": "Ti(CH3)(Cp)* → Ti(CH3)* + (Cp)*", "abbreviations": {"Cp": "cyclopentadienyl, C5H5"}, "face": "TiSi(210)", "about": "Part of a network of reactions for the thermal atomic layer deposition of TiSi on itself. The slab was cut from the crystal at rev-vdW-DF2's lattice (a = 6.520, b = 3.632, c = 4.994 Å), and is 8.2 Å thick, with its lowest 56% of atoms held and Si outermost. In rev-vdW-DF2 it had the lowest surface energy of 38 endings of 9 low-index faces that aren't polar, each in its smallest cell, at chemical potentials midway between those of the film's equilibria with its two neighbouring solids. In rev-vdW-DF2's tests of this slab with Cl, CO and an adatom, a finer k-mesh than the energies' moved an energy of adsorption by up to 0.005 eV (0.3%), a wider cell (where the site was the same) by 0.006 eV (0.4%), and more held layers by 0.03 eV (1.6%), where the percentages are of those energies' mean size.", "method": "Plane-wave PAW DFT in our DFT code. rev-vdW-DF2 made the structures and vibrations, from starts that learned potentials proposed, and r²SCAN+rVV10, optB88-vdW and RPBE are single points on those structures. optB88-vdW is close kin to rev-vdW-DF2, so their agreement shows little, and RPBE has no dispersion, so it binds large fragments too weakly. A star marks what is adsorbed. Each fragment is alone in its cell on a clean face, where a film that grows is crowded and rough. Energies are electronic, with no zero-point energy unless they say so. The slab is Ti32Si32, with its lowest 36 atoms held, in a cell of 0.97 nm² by 25 Å, with a dipole correction. Its k-mesh is 2×2 shifted for structures and 3×3 shifted for energies, which are extrapolated from a Gaussian smearing of 0.2 eV. Each energy had a search for lower electronic states. rev-vdW-DF2's also tested for a magnet, and the other methods have spin only where it found one. Wavenumbers are with the slab held still, so by the reduced mass the stretch of a bond to one of its atoms is too low, by up to about half where that atom is much the lighter. Reactants and products are each at their lowest found, and apart, from runs that aren't among those timed here. Atoms count as bonded within 1.22 times the sum of their covalent radii plus 0.1 Å, and hollows of different stacking aren't told apart.", "search": "The learned potential PET-MAD began 32 scans, and refined the lowest. Another learned potential climbed from 32 copies of the lowest tops. DFT tried 3 of the lowest paths, and a lower one may exist. Moves between sites and conformers are taken to be faster than the step. One calculator jumped between all these structures, which is the likely cause of any warning on its trajectory's energy.", "known_errors": ["Against 15 barriers of small molecules on Ru, Rh, Ir and NiAl, derived from measurements (three are those of functionals that match molecular beams, one of them RPBE), the mean absolute error was 0.41 eV (46% of the mean size) in rev-vdW-DF2, 0.50 (55%) in r²SCAN+rVV10, 0.35 (39%) in optB88-vdW and 0.16 (18%) in RPBE. On average rev-vdW-DF2 put the 7 from the gas 0.56 eV (77%) too low, the 5 splittings on the surface 0.29 eV (31%) too low and the 3 recombinations 0.28 eV (22%) too high. In rev-vdW-DF2, 29 differences between them of over 0.2 eV (0.87 on average) were 58% off, and 86% had the right sign. So rev-vdW-DF2 missed our pass mark (0.2 eV and 25%, with differences under 50% off and 85% right in sign). RPBE met it. Trends between faces are barely tested. No measured case had a halogen, a precursor or a large ligand, or was on Mo or a silicide.", "In all 26 whole reactions that were checked against tabulated enthalpies (of metal halides, carbonyls and RuO₄), all four methods put the way from the gaseous precursor to the film too far uphill, by a mean 1.6 to 1.9 eV a molecule (47% to 57% of the mean size). Their spread doesn't show this error, and how it's shared among the steps is unknown.", "A random 162 steps were searched again on PET-MAD alone, about three times as hard and from another seed. In rev-vdW-DF2 its top was over 0.1 eV lower (about 14% of a typical barrier) in 24, and that much higher in 11. Only 10 of the lower ones were converged saddles that lead to the products, and those were at most 0.5 eV lower.", "As a test of the program alone, VASP made r²SCAN+rVV10 single points on the same structures for 1099 steps of smaller fragments without spin. Its barriers differed from our DFT code's by a mean 0.004 eV (0.6% of their mean size), and by at most 0.03."], "outcome": "The top is a saddle that was converged on DFT's forces, with a negative curvature along its mode. DFT relaxations from its two sides gave the structures before and after it. Those could stop at 0.05 eV/Å, so either may be a shelf and no true minimum. It's the highest point of a path of several stages, not all of which DFT followed.", "top_above_the_reactants_eV": {"rev-vdW-DF2": 1.75, "r²SCAN+rVV10": 1.85, "optB88-vdW": 1.71, "RPBE": 1.85, "range": "0.14 eV, 8% of their mean size (0.14 eV without RPBE)"}, "reaction_energy_eV": {"rev-vdW-DF2": 1.45, "r²SCAN+rVV10": 1.58, "optB88-vdW": 1.44, "RPBE": 1.49, "range": "0.14 eV, 9% of their mean size (0.14 eV without RPBE)", "signs": "agree"}, "rates": {"about": "By transition-state theory, at kT/h over the highest in free energy of the top and the two sides, with no tunnelling, diffusion or count of equivalent paths. Where two fragments meet, a constant is per site, and is to be multiplied by both coverages. The adsorbate's atoms vibrate harmonically on a rigid slab, with imaginary modes and those under 50 cm⁻¹ raised to that, which understates the entropy of what is loosely bound.", "°C": [200, 300, 400], "forward": {"rev-vdW-DF2_zero_point_change_to_the_top_eV": -0.03, "rev-vdW-DF2_prefactor_over_the_top_at_300_°C_per_s": "6.3e+12", "log10_rate_constant_per_s": {"rev-vdW-DF2": [-5.6, -2.4, -0.1], "r²SCAN+rVV10": [-6.6, -3.2, -0.8], "optB88-vdW": [-5.2, -2.0, 0.2], "RPBE": [-6.6, -3.2, -0.8], "range": [1.4, 1.2, 1.0], "range_without_RPBE": [1.4, 1.2, 1.0]}}, "backward": {"rev-vdW-DF2_zero_point_change_to_the_top_eV": -0.02, "rev-vdW-DF2_prefactor_over_the_top_at_300_°C_per_s": "3.0e+12", "log10_rate_constant_per_s": {"rev-vdW-DF2": [9.4, 10.0, 10.4], "r²SCAN+rVV10": [9.7, 10.2, 10.6], "optB88-vdW": [9.7, 10.2, 10.6], "RPBE": [8.9, 9.5, 10.0], "range": [0.8, 0.7, 0.6], "range_without_RPBE": [0.3, 0.2, 0.2]}}}, "in_rev-vdW-DF2": {"apart": {"Ti(CH3)(Cp)*": "Ti to 2 Si and 3 Ti; C to 1 Ti (×2); H to 1 Ti", "Ti(CH3)*": "Ti to 2 Si and 3 Ti; C to 1 Ti", "(Cp)*": "C to 1 Ti (×5)"}, "along_the_path": {"before": {"eV_against_the_top_on_the_structures_mesh": -0.15, "parting_Ti1–C8_Å": 2.6, "bonded": "Ti to 3 Si and 2 Ti; C to 1 Ti (×6)"}, "top": {"eV_against_the_top_on_the_structures_mesh": 0.0, "parting_Ti1–C8_Å": 3.98, "bonded": "Ti to 2 Si and 2 Ti; C to 1 Ti (×6)"}, "after": {"eV_against_the_top_on_the_structures_mesh": -0.26, "parting_Ti1–C8_Å": 5.24, "bonded": "Ti to 2 Si and 3 Ti; C to 1 Ti (×6)"}}, "at_the_top": {"bonds_to_the_slab_Å": {"Ti1–Si(s)": [2.49, 2.61], "Ti1–Ti(s)": [2.63, 2.78], "C2–Ti(s)": [2.42], "C6–Ti(s)": [2.42], "C8–Ti(s)": [2.4], "C10–Ti(s)": [2.39], "C12–Ti(s)": [2.38], "C14–Ti(s)": [2.4]}, "own_bonds_Å": {"Ti1–C2": 2.14, "C6–C8": 1.42, "C8–C10": 1.42, "C10–C12": 1.42, "C6–C14": 1.42, "C12–C14": 1.42}, "bader_charge_e": -0.15, "bader_charges_e": {"Ti1": 0.97, "C2": -0.56, "C6": -0.14, "C8": -0.14, "C10": -0.15, "C12": -0.15, "C14": -0.14}, "work_function_eV": {"clean": 4.59, "with_it": 3.74}, "d_band_centre_of_the_bonded_atoms_when_clean_eV": 1.03, "moment_of_the_cell_μB": 1.1, "largest_move_of_a_slab_atom_Å": 0.73, "wavenumbers_cm-1": "34 63 97 107 124 138 228 234 237 251 271 286 364 482 526 584 588 752 785 795 818 824 864 872 995 1002 1048 1052 1117 1146 1241 1334 1355 1358 1362 1414 1418 2773 2889 2930 3109 3118 3133 3142 3146", "structure_Å": "Ti1 0.00 0.00 1.34; C2 0.37 1.96 2.12; H3 1.26 1.73 2.75; H4 -0.54 1.78 2.74; H5 0.39 3.05 1.95; C6 -3.71 2.03 2.41; H7 -2.82 2.65 2.50; C8 -3.76 0.61 2.50; H9 -2.91 -0.06 2.62; C10 -5.12 0.22 2.42; H11 -5.49 -0.80 2.53; C12 -5.91 1.39 2.25; H13 -6.99 1.43 2.17; C14 -5.03 2.51 2.25; H15 -5.33 3.55 2.17; Si(s) 1.06 -0.19 -0.90; Ti(s) -1.50 -0.22 -0.82; Ti(s) 0.49 2.21 -0.28; Si(s) 0.14 -2.27 0.06; Ti(s) -4.55 1.18 0.31"}}, "doubts": ["Some of these results are doubtful; see the notes after them."], "notes_on_the_results": {"doubts": ["On a rigid slab the saddle has no imaginary mode, so its lowest one is left out of the rates."]}, "run_times": ["a search for a fragment's poses with the learned potential PET-MAD (79 atoms): 1,068 s on 16 vCPUs (Intel Xeon).", "a search for a step's saddles with the learned potential PET-MAD (79 atoms): 1,734 s on 16 vCPUs (AMD EPYC).", "rev-vdW-DF2 search for a saddle and its ends in our DFT code, with the learned potential PET-MAD choosing the steps, 2 runs (79 atoms): 1,539 to 1,542 s each on 16 vCPUs (AMD EPYC, Intel Xeon).", "rev-vdW-DF2 relaxation of a slab in our DFT code (64 atoms): 52 s on 16 vCPUs (Intel Xeon).", "rev-vdW-DF2 single point on a slab in our DFT code, with a search for lower electronic states, 3 runs (64 to 79 atoms): 60 to 675 s each on 16 vCPUs (AMD EPYC, Intel Xeon).", "r²SCAN+rVV10 single point on a slab in our DFT code, with a search for lower electronic states, 2 runs (64 to 79 atoms): 346 to 458 s each on 16 vCPUs (AMD EPYC, Intel Xeon).", "optB88-vdW single point on a slab in our DFT code, with a search for lower electronic states, 2 runs (64 to 79 atoms): 72 to 448 s each on 16 vCPUs (Intel Xeon).", "RPBE single point on a slab in our DFT code, with a search for lower electronic states, 2 runs (64 to 79 atoms): 32 to 171 s each on 16 vCPUs (AMD EPYC, Intel Xeon).", "searches for saddles and their ends with a learned potential, and not DFT (79 atoms): 17 s on one shared H100.", "rev-vdW-DF2 force constants of an adsorbate by finite differences in our DFT code, 3 runs (79 atoms): 442 to 690 s each on 16 vCPUs (AMD EPYC)."]}